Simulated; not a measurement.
{"formula": "Li3AlF6", "space_group": "Pna2_1", "property": "effective masses", "method": {"name": "r²SCAN without spin–orbit coupling or phonons, as the bare bands' conductivity masses, averaged over each edge's carriers at 300 K", "program": "The DFT code and BoltzTraP2 26.3.1", "known_error": "We have no test on bands as narrow as its holes', whose masses depend strongly on the functional, and whose real carriers often hop as small polarons, while in our tests the electrons' masses of 12 semiconductors were 8% off HSE06's."}, "notes": ["A carrier's mass is the harmonic mean over directions.", "The distance to the next band is the least at one k-point, among the states within 0.1 eV of the edge.", "The remaining notes are on the crystal's structure and ground state.", "The gap of a halide in r²SCAN is typically 25 to 35% too narrow, by our tests."], "structure": {"cell": {"a": 9.433, "b": 8.188, "c": 4.853}, "sites": [["Li", "4a", 0.1041, 0.0474, 0], ["Li", "4a", 0.1253, 0.6452, 0.4892], ["Li", "4a", 0.1464, 0.4517, 0.994], ["Al", "4a", 0.1285, 0.2597, 0.496], ["F", "4a", 0.0127, 0.4101, 0.6645], ["F", "4a", 0.0241, 0.257, 0.1847], ["F", "4a", 0.0279, 0.0971, 0.6445], ["F", "4a", 0.2255, 0.4334, 0.356], ["F", "4a", 0.237, 0.2659, 0.8009], ["F", "4a", 0.2458, 0.1173, 0.3221]], "relaxed_in": "r²SCAN", "starting_structure": "a calculated one from the Materials Project"}, "values": {"electron_mass_mₑ": 0.7, "electron_masses_by_direction_mₑ": {"along a": 0.69, "along c": 0.71, "along b": 0.71}, "electron_density_of_states_mass_mₑ": 0.7, "effective_density_of_conduction_states_at_300_K_per_cm3": 1.5e+19, "conduction_bottom_at": "Γ", "distance_to_the_next_conduction_band_eV": 1.23, "hole_mass_mₑ": 7.5, "hole_masses_by_direction_mₑ": {"along b": 3.7, "along c": 15, "along a": 17}, "hole_density_of_states_mass_mₑ": 7.0, "effective_density_of_valence_states_at_300_K_per_cm3": 4.7e+20, "valence_top_at": "Γ", "distance_to_the_next_valence_band_eV": 0.0}, "ground_state": {"method": "r²SCAN", "program": "dft", "energy_above_hull_meV_per_atom": 0, "magnetic_order": "none"}, "run_times": {"this_property": ["r²SCAN single point with band energies, 5 runs (40 atoms, 45 k-points): from 23 s (bands at 36 k-points) to 73 s (bands at 320 k-points) on 16 vCPUs (AMD EPYC), summing to 4.0 min.", "BoltzTraP2, band interpolation and Boltzmann transport (40 atoms, 15 bands, 249 irreducible k-points): 6 s on 4 vCPUs (Intel Xeon).", "Together these used 64 vCPU-minutes."]}}